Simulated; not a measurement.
{"formula": "PdPt3Ge4", "space_group": "Pm", "property": "orbital make-up of the electronic states", "method": {"name": "r²SCAN, with Löwdin's projections of the states", "program": "our DFT code", "known_error": "In our tests on 61 crystals, our DFT code and VASP agreed within 0.05 eV on a centre and 1 point on a share nine times in ten, but another choice of orbitals often changes a share by 10 to 60% of itself, and typically moves a centre by 0.1 eV, or by 0.3 for an early metal's d and 0.7 for a metal's p."}, "notes": ["Our DFT code projects the states on free atoms' orbitals, made orthogonal by Löwdin's method, and our own script averages over energy, so counts and shares are approximate.", "A shell's centre is the mean energy of the middle 80% of its filled states, over all its element's atoms, and its marks are the means around their 10% and 90% points. Its count includes its share of the bonds, so a formally empty shell has one too.", "Energies are from the Fermi level, and states are counted down to −12 eV, or −17 for Ge 4s and Ge 4p. A shell may have gaps between its marks, so its centre is a mean and needn't be a level. Weight in a distant band can pull a mark far out, and the centre too.", "Densities of states are of both spins, and are converged to about 5%, except beside narrow peaks and in dips. Those at the Fermi level are averaged over about 0.1 eV, so beside a steep edge they take in its tail.", "The rest of the states lies in shells that aren't named, such as most elements' outer s, or in no orbital, as between the atoms. Most metals' empty p shells aren't projected on, so their neighbours' counts and shares take in part of that weight.", "These states are calculated without spin–orbit coupling, which would split Pt 5d."], "values": {"filled_shells": {"Pd 4d": {"electrons_per_atom": 9.2, "centre_eV": -4.06, "lower_mark_eV": -6.1, "upper_mark_eV": -2.3}, "Pt 5d": {"electrons_per_atom": 8.9, "centre_eV": -4.33, "lower_mark_eV": -6.7, "upper_mark_eV": -2.3}, "Ge 4s": {"electrons_per_atom": 1.5, "centre_eV": -9.34, "lower_mark_eV": -11.7, "upper_mark_eV": -2.6}, "Ge 4p": {"electrons_per_atom": 2.7, "centre_eV": -4.54, "lower_mark_eV": -8.2, "upper_mark_eV": -1.2}}, "states_at_the_fermi_level_per_eV_per_atom": 0.25, "mean_states_per_eV_per_atom_in_ranges_from_the_fermi_level": {"−1.5 to 0 eV": 0.28, "−0.3 to 0 eV": 0.23, "0 to 0.3 eV": 0.3, "0 to 1.5 eV": 0.35}, "shares_at_the_fermi_level_percent": {"Ge 4p": 37, "Pt 5d": 31, "Ge 4s": 16, "Pd 4d": 9, "the rest": 6}, "states_at_the_fermi_level_per_eV_per_atom_of_its_element": {"Pd 4d": 0.19, "Pt 5d": 0.2, "Ge 4s": 0.08, "Ge 4p": 0.18}}, "structure": {"cell": {"a": 5.767, "b": 3.683, "c": 6.165, "beta": 90.08}, "sites": [["Pd", "1a", 0, 0, 0], ["Pt", "1a", 0.4988, 0, 0.1097], ["Pt", "1b", 0.5003, 0.5, 0.4996], ["Pt", "1b", 1.0015, 0.5, 0.6155], ["Ge", "1a", 0.1873, 0, 0.3913], ["Ge", "1a", 0.6888, 0, 0.7205], ["Ge", "1b", 0.3148, 0.5, 0.8911], ["Ge", "1b", 0.8092, 0.5, 0.2208]], "relaxed_in": "r²SCAN", "starting_structure": "a calculated one from the Open Quantum Materials Database"}, "ground_state": {"method": "r²SCAN", "program": "our DFT code", "energy_above_hull_meV_per_atom": 0, "magnetic_order": "none"}, "notes_on_the_results": {"notes": ["Within 1.5 eV of the Fermi level the density of states, per eV and atom and averaged over about 0.1 eV, is highest (0.42) at the lower end of that range. Within 1.5 eV of the Fermi level it is lowest (0.23) at −0.25 eV."]}, "run_times": {"this_property": ["Our DFT code, r²SCAN single point with density of states (8 atoms, 360 k-points, 2,376-point k-mesh for the density of states): 57 s on 16 vCPUs (AMD EPYC)."]}}